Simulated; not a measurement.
{"formula": "AgMgCr2O8", "space_group": "C2/m", "property": "band gap", "method": {"name": "HSE06, without phonons or spin–orbit coupling", "program": "dft", "known_error": "We have no test on such magnets, and in our tests on 44 magnetic insulators of 3d metals HSE06 missed the measured gap by 0.7 eV on average."}, "notes": ["Whether the gap is direct is judged in the zone of the magnetic cell, which is twice as large as the crystal's primitive cell and folds its bands.", "The remaining notes are on the crystal's structure and ground state.", "r²SCAN can choose the wrong magnetic order, or give one to a crystal that really has none."], "structure": {"cell": {"a": 8.795, "b": 5.545, "c": 6.385, "beta": 92.53}, "sites": [["Ag", "2a", 0, 0, 0], ["Mg", "2c", 0, 0, 0.5], ["Cr", "4i", 0.3612, 0, 0.7549], ["O", "4i", 0.2327, 0, 0.5672], ["O", "4i", 0.2823, 0, 0.9737], ["O", "8j", 0.03, 0.2486, 0.2605]], "relaxed_in": "r²SCAN", "starting_structure": "a calculated one from the Alexandria database"}, "values": {"band_gap_eV": 1.91, "gap_type": "indirect", "least_direct_gap_eV": 1.96, "sizes_of_the_largest_moments_within_atomic_spheres_μB": {"Ag": 0.51}}, "ground_state": {"method": "r²SCAN", "program": "dft", "energy_above_hull_meV_per_atom": 24, "band_gap_eV": 0.7, "magnetic_order": "antiferromagnetic"}, "notes_on_the_results": {"notes": ["The remaining notes are on the crystal's structure and ground state.", "The crystal's relaxation began in space group P-3m1 with 12 atoms in the primitive cell, and didn't keep that symmetry."]}, "run_times": {"this_property": ["HSE06 single point with band energies (24 atoms, 30 k-points, bands at 8 k-points, spin-polarised): 62 s on 16 vCPUs (AMD EPYC)."]}}